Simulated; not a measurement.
{"formula": "PdV2Se2S4", "space_group": "C2/m", "property": "electric field gradients and quadrupole couplings", "method": {"name": "r²SCAN+rVV10", "program": "dft", "known_error": "In our tests on 74 crystals, 83 quadrupole couplings of various elements lay typically 10% from the measured ones, and within 25% four times in five, though small ones can be far off."}, "notes": ["The gradients are for atoms at rest. Vzz is the tensor's principal value of largest size. A coupling is the size of eQVzz/h, for the isotope's tabulated quadrupole moment Q (Stone, IAEA, INDC(NDS)-0833, 2021). A site's number counts its element's sites in the structure's order."], "caution": "Some of these results are doubtful; see the notes after them.", "structure": {"cell": {"a": 12.115, "b": 3.119, "c": 9.656, "beta": 114.44}, "sites": [["Pd", "2a", 0, 0, 0], ["V", "4i", 0.322, 0, 0.7046], ["Se", "4i", 0.0054, 0, 0.2563], ["S", "4i", 0.2096, 0, 0.1325], ["S", "4i", 0.3255, 0, 0.4505]], "relaxed_in": "r²SCAN+rVV10", "starting_structure": "a calculated one from the Open Quantum Materials Database"}, "values": {"sites": {"Pd": {"Vzz_1e21_V_per_m2": null}, "V": {"Vzz_1e21_V_per_m2": 2.86, "asymmetry": 0.16, "Vzz_axis": "at 89° to its shortest bond (to S)", "isotope": "51V", "quadrupole_coupling_size_MHz": 3.6, "highest_NQR_line_MHz": 0.769}, "Se": {"Vzz_1e21_V_per_m2": -15.3, "asymmetry": 0.13}, "S1": {"Vzz_1e21_V_per_m2": 5.08, "asymmetry": 0.3, "isotope": "33S", "quadrupole_coupling_size_MHz": 8.52, "highest_NQR_line_MHz": 4.32}, "S2": {"Vzz_1e21_V_per_m2": -2.91, "asymmetry": 0.42, "isotope": "33S", "quadrupole_coupling_size_MHz": 4.89, "highest_NQR_line_MHz": 2.51}}}, "ground_state": {"method": "r²SCAN+rVV10", "program": "dft", "energy_above_hull_meV_per_atom": 97, "magnetic_order": "none"}, "notes_on_the_results": {"notes": ["In 10²¹ V/m², Vzz comes out as +2.63 (asymmetry 0.60) at Pd. That isn't given as a value, since it's what is left of large parts that cancel, on which our codes have disagreed.", "By Löwdin's projections, V's d orbitals hold 3.81 electrons, and dxy + dx²−y² − (dxz + dyz)/2 − dz² is +0.10, with z along the axis of Vzz. These counts move charge from anions to cations, so they compare only between sites with like neighbours, and to about 0.03 electron. A positive imbalance makes Vzz more positive, but uneven p orbitals, which aren't counted, often outweigh it.", "At Se, S1 and S2, a coarser mesh of k-points may change the gradient by up to a quarter, or by 0.04 × 10²¹ V/m² where it is small."]}, "run_times": {"this_property": ["r²SCAN+rVV10 single point with electric field gradients, 2 runs (9 atoms): 21 s (1,200 k-points) and 32 s (2,541 k-points) on 16 vCPUs (AMD EPYC).", "r²SCAN+rVV10 single point (9 atoms, 576 k-points): 17 s on 16 vCPUs (AMD EPYC).", "Together these used 19 vCPU-minutes."]}}